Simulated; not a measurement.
{"series": "Ions by the loss of Me from RuMeFₙ, in the gas", "what_changes": "the number of F ligands, n", "about": "These values are gathered from the members' own records, and the series may have further members that aren't given here. A pair of members is compared in the methods that have both. The methods disagree on it if two put it in opposite orders, each by more than any stated margin, and it's otherwise too close to tell if one is within that margin. Signs are counted likewise. A percentage is null where the mean size is within the margin. Agreement between methods doesn't show that they're right.", "quantities": [{"quantity": "the threshold at 0 K of dissociative attachment, with the electron on what is lost, in eV", "methods_and_checks": ["A threshold is the least energy that an electron has to bring for the parts at rest, with no barrier or resonance calculated, and a negative one means that the step gives out energy. Single points in PySCF, in a triple-zeta basis with diffuse functions (quadruple zeta for CCSD(T)), on ωB97X-D3(BJ) structures, with a shared spin–orbit shift and, unless the value is vertical, zero-point energy. A member may never have been made. Each ion has the lowest form that any start reached. Other isomers weren't searched for, and may lie lower. Thresholds of attachment aren't checked against measurements."], "members": [{"member": "e⁻ + RuMe → Ru + CH3⁻", "note": "One determinant may give only part of the spin–orbit lowering of the free Ru, so thresholds that produce it may be too high.", "ωB97M-V": 2.29, "PBE0-D3(BJ)": 2.3, "r²SCAN-D4": 2.36, "B2GP-PLYP-D3(BJ)": 2.27, "CCSD(T)": 2.18}, {"member": "e⁻ + RuMeF → RuF + CH3⁻", "ωB97M-V": 2.28, "PBE0-D3(BJ)": 2.6, "r²SCAN-D4": 2.68, "B2GP-PLYP-D3(BJ)": 2.52, "CCSD(T)": 2.6}, {"member": "e⁻ + RuMeF2 → RuF2 + CH3⁻", "ωB97M-V": 1.92, "PBE0-D3(BJ)": 2.08, "r²SCAN-D4": 2.19, "B2GP-PLYP-D3(BJ)": 2.01, "CCSD(T)": 1.94}, {"member": "e⁻ + RuMeF3 → RuF3 + CH3⁻", "note": "The singlet of RuMeF3 lies too close to its triplet to be sure of its spin.", "ωB97M-V": 1.97, "PBE0-D3(BJ)": 2.12, "r²SCAN-D4": 2.26, "B2GP-PLYP-D3(BJ)": 2.1, "CCSD(T)": 2.04}], "agreement": {"margin": 0.05, "all methods": {"on_each_member's_sign": {"agree": 4, "disagree": 0}, "on_each_pair's_order": {"agree": 4, "disagree": 0, "too_close_to_tell": 2}}, "PBE0-D3(BJ) against ωB97M-V": {"on_each_member's_sign": {"agree": 4, "disagree": 0}, "on_each_pair's_order": {"agree": 4, "disagree": 0, "too_close_to_tell": 2}, "mean_difference": 0.16, "mean_absolute_difference_as_percent_of_the_mean_size": 7.6, "mean_absolute_difference_in_changes_between_members_as_percent_of_their_mean_size": 66.2}, "r²SCAN-D4 against ωB97M-V": {"on_each_member's_sign": {"agree": 4, "disagree": 0}, "on_each_pair's_order": {"agree": 4, "disagree": 0, "too_close_to_tell": 2}, "mean_difference": 0.258, "mean_absolute_difference_as_percent_of_the_mean_size": 12.2, "mean_absolute_difference_in_changes_between_members_as_percent_of_their_mean_size": 71.1}, "B2GP-PLYP-D3(BJ) against ωB97M-V": {"on_each_member's_sign": {"agree": 4, "disagree": 0}, "on_each_pair's_order": {"agree": 4, "disagree": 0, "too_close_to_tell": 2}, "mean_difference": 0.11, "mean_absolute_difference_as_percent_of_the_mean_size": 5.7, "mean_absolute_difference_in_changes_between_members_as_percent_of_their_mean_size": 57.7}, "CCSD(T) against ωB97M-V": {"on_each_member's_sign": {"agree": 4, "disagree": 0}, "on_each_pair's_order": {"agree": 4, "disagree": 0, "too_close_to_tell": 2}, "mean_difference": 0.075, "mean_absolute_difference_as_percent_of_the_mean_size": 6.1, "mean_absolute_difference_in_changes_between_members_as_percent_of_their_mean_size": 94.4}}}, {"quantity": "the threshold at 0 K of dissociative ionisation, in eV", "methods_and_checks": ["A threshold is the least energy that an electron has to bring for the parts at rest, with no barrier or resonance calculated, and a negative one means that the step gives out energy. Single points in PySCF, in a triple-zeta basis with diffuse functions (quadruple zeta for CCSD(T)), on ωB97X-D3(BJ) structures, with a shared spin–orbit shift and, unless the value is vertical, zero-point energy. A member may never have been made. Each ion has the lowest form that any start reached. Other isomers weren't searched for, and may lie lower. The check that follows covers only the members that are marked as within it. On 16 measured thresholds of dissociative ionisation (of halomethanes, three hydrides and three carbonyls), ωB97M-V is off by a mean of 0.25 eV (2.1%), which passes the limit of 3% that was set beforehand, as do its trends."], "members": [{"member": "e⁻ + RuMe → Ru⁺ + CH3 + 2 e⁻", "note": "One determinant may give only part of the spin–orbit lowering of the free Ru⁺, so thresholds that produce it may be too high.", "ωB97M-V": 9.23, "PBE0-D3(BJ)": 9.54, "r²SCAN-D4": 9.74, "B2GP-PLYP-D3(BJ)": 9.37, "CCSD(T)": 9.44}, {"member": "e⁻ + RuMeF → RuF⁺ + CH3 + 2 e⁻", "ωB97M-V": 10.65, "PBE0-D3(BJ)": 10.74, "r²SCAN-D4": 10.71, "B2GP-PLYP-D3(BJ)": 10.68, "CCSD(T)": 10.79}, {"member": "e⁻ + RuMeF2 → RuF2⁺ + CH3 + 2 e⁻", "ωB97M-V": 12.27, "PBE0-D3(BJ)": 12.32, "r²SCAN-D4": 12.27, "B2GP-PLYP-D3(BJ)": 12.36, "CCSD(T)": 12.48}, {"member": "e⁻ + RuMeF3 → RuF3⁺ + CH3 + 2 e⁻", "note": "The methods disagree on the spin of RuF3⁺: the quintet is lower in PBE0-D3(BJ) and r²SCAN-D4, by up to 0.10 eV. The relaxed RuF3⁺ is taken as the triplet in every method. The singlet of RuMeF3 lies too close to its triplet to be sure of its spin.", "ωB97M-V": 12.74, "PBE0-D3(BJ)": 12.65, "r²SCAN-D4": 12.47, "B2GP-PLYP-D3(BJ)": 12.64, "CCSD(T)": 12.79}], "agreement": {"margin": 0.05, "all methods": {"on_each_member's_sign": {"agree": 4, "disagree": 0}, "on_each_pair's_order": {"agree": 6, "disagree": 0}}, "PBE0-D3(BJ) against ωB97M-V": {"on_each_member's_sign": {"agree": 4, "disagree": 0}, "on_each_pair's_order": {"agree": 6, "disagree": 0}, "mean_difference": 0.09, "mean_absolute_difference_as_percent_of_the_mean_size": 1.2, "mean_absolute_difference_in_changes_between_members_as_percent_of_their_mean_size": 10.2}, "r²SCAN-D4 against ωB97M-V": {"on_each_member's_sign": {"agree": 4, "disagree": 0}, "on_each_pair's_order": {"agree": 6, "disagree": 0}, "mean_difference": 0.075, "mean_absolute_difference_as_percent_of_the_mean_size": 1.9, "mean_absolute_difference_in_changes_between_members_as_percent_of_their_mean_size": 19.8}, "B2GP-PLYP-D3(BJ) against ωB97M-V": {"on_each_member's_sign": {"agree": 4, "disagree": 0}, "on_each_pair's_order": {"agree": 6, "disagree": 0}, "mean_difference": 0.04, "mean_absolute_difference_as_percent_of_the_mean_size": 0.8, "mean_absolute_difference_in_changes_between_members_as_percent_of_their_mean_size": 6.4}, "CCSD(T) against ωB97M-V": {"on_each_member's_sign": {"agree": 4, "disagree": 0}, "on_each_pair's_order": {"agree": 6, "disagree": 0}, "mean_difference": 0.152, "mean_absolute_difference_as_percent_of_the_mean_size": 1.4, "mean_absolute_difference_in_changes_between_members_as_percent_of_their_mean_size": 4.5}}}, {"quantity": "the threshold at 0 K of dissociative attachment, with the electron on what remains, in eV", "methods_and_checks": ["A threshold is the least energy that an electron has to bring for the parts at rest, with no barrier or resonance calculated, and a negative one means that the step gives out energy. Single points in PySCF, in a triple-zeta basis with diffuse functions (quadruple zeta for CCSD(T)), on ωB97X-D3(BJ) structures, with a shared spin–orbit shift and, unless the value is vertical, zero-point energy. A member may never have been made. Each ion has the lowest form that any start reached. Other isomers weren't searched for, and may lie lower. Thresholds of attachment aren't checked against measurements."], "members": [{"member": "e⁻ + RuMe → Ru⁻ + CH3", "note": "One determinant may give only part of the spin–orbit lowering of the free Ru⁻, so thresholds that produce it may be too high.", "ωB97M-V": 1.4, "PBE0-D3(BJ)": 1.45, "r²SCAN-D4": 1.39, "B2GP-PLYP-D3(BJ)": 1.36, "CCSD(T)": 1.2}, {"member": "e⁻ + RuMeF → RuF⁻ + CH3", "ωB97M-V": 1.21, "PBE0-D3(BJ)": 1.28, "r²SCAN-D4": 1.1, "B2GP-PLYP-D3(BJ)": 1.15, "CCSD(T)": 1.08}, {"member": "e⁻ + RuMeF2 → RuF2⁻ + CH3", "ωB97M-V": -0.04, "PBE0-D3(BJ)": 0.19, "r²SCAN-D4": 0.18, "B2GP-PLYP-D3(BJ)": -0.03, "CCSD(T)": -0.02}, {"member": "e⁻ + RuMeF3 → RuF3⁻ + CH3", "note": "The singlet of RuMeF3 lies too close to its triplet to be sure of its spin.", "ωB97M-V": -0.97, "PBE0-D3(BJ)": -0.74, "r²SCAN-D4": -0.53, "B2GP-PLYP-D3(BJ)": -0.97, "CCSD(T)": -1.02}], "agreement": {"margin": 0.05, "all methods": {"on_each_member's_sign": {"agree": 3, "disagree": 0, "too_close_to_tell": 1}, "on_each_pair's_order": {"agree": 6, "disagree": 0}}, "PBE0-D3(BJ) against ωB97M-V": {"on_each_member's_sign": {"agree": 3, "disagree": 0, "too_close_to_tell": 1}, "on_each_pair's_order": {"agree": 6, "disagree": 0}, "mean_difference": 0.145, "mean_absolute_difference_as_percent_of_the_mean_size": 16.0, "mean_absolute_difference_in_changes_between_members_as_percent_of_their_mean_size": 8.4}, "r²SCAN-D4 against ωB97M-V": {"on_each_member's_sign": {"agree": 3, "disagree": 0, "too_close_to_tell": 1}, "on_each_pair's_order": {"agree": 6, "disagree": 0}, "mean_difference": 0.135, "mean_absolute_difference_as_percent_of_the_mean_size": 21.5, "mean_absolute_difference_in_changes_between_members_as_percent_of_their_mean_size": 22.5}, "B2GP-PLYP-D3(BJ) against ωB97M-V": {"on_each_member's_sign": {"agree": 3, "disagree": 0, "too_close_to_tell": 1}, "on_each_pair's_order": {"agree": 6, "disagree": 0}, "mean_difference": -0.0225, "mean_absolute_difference_as_percent_of_the_mean_size": 3.0, "mean_absolute_difference_in_changes_between_members_as_percent_of_their_mean_size": 3.0}, "CCSD(T) against ωB97M-V": {"on_each_member's_sign": {"agree": 3, "disagree": 0, "too_close_to_tell": 1}, "on_each_pair's_order": {"agree": 6, "disagree": 0}, "mean_difference": -0.09, "mean_absolute_difference_as_percent_of_the_mean_size": 11.0, "mean_absolute_difference_in_changes_between_members_as_percent_of_their_mean_size": 8.9}}}]}